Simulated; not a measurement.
{"formula": "LiY2Ti2O5S2", "space_group": "Immm", "property": "band gap", "method": {"name": "HSE06, without phonons or spin–orbit coupling", "program": "dft", "known_error": "In our tests HSE06 and r²SCAN disagreed on which magnets are half-metals, as on Co₂MnSi and Co₂FeSi, and we have no test of one spin's gap against measurement."}, "notes": ["HSE06 exaggerates a metal's splitting of the spins, and can make a half-metal of one that really has no such gap, or no moments.", "The calculation keeps the crystal's symmetry, so it could miss a gap that needs orbitals or charges to order, or atoms to pair.", "The remaining notes are on the crystal's structure and ground state.", "Without a U, r²SCAN can turn an insulating oxide or halide with moments into a metal."], "caution": "The crystal's structure or ground state is in some doubt; see the notes after the results.", "values": {"band_gap_eV": 0.0, "gap_of_one_spin_eV": 2.82, "sizes_of_the_largest_moments_within_atomic_spheres_μB": {"Ti": 0.33}}, "structure": {"cell": {"a": 3.839, "b": 3.929, "c": 22.213}, "sites": [["Li", "2a", 0, 0, 0], ["Y", "4j", 0.5, 0, 0.1642], ["Ti", "4j", 0.5, 0, 0.415], ["O", "2d", 0.5, 0, 0.5], ["O", "4i", 0, 0, 0.0925], ["O", "4i", 0, 0, 0.3978], ["S", "4j", 0.5, 0, 0.2957]], "relaxed_in": "r²SCAN", "starting_structure": "a measured one from the Crystallography Open Database"}, "ground_state": {"method": "r²SCAN", "program": "dft", "energy_above_hull_meV_per_atom": 46, "band_gap_eV": 0.0, "magnetic_order": "ferromagnetic", "kind_of_order_is_decided_in_this_method": false}, "notes_on_the_results": {"notes": ["It is a half-metal in HSE06: the minority spin has a gap of 2.82 eV, with the Fermi level about 2.6 eV above the gap's lower edge.", "In r²SCAN it isn't a half-metal.", "The remaining notes are on the crystal's structure and ground state.", "The magnetic order is undecided, since the lowest states are too close to rank with confidence. DFT often gives a metal weak moments that the real one lacks, so this one's may not be real.", "The ground state's Fermi level lies about 0.8 eV above a gap of about 1.4 eV, with 1 electron between them for every 12 atoms."]}, "run_times": {"this_property": ["HSE06 single point with band energies, 2 runs (12 atoms, 147 k-points, bands at 8 k-points, spin-polarised): 7.5 to 8.8 min each on 16 vCPUs (AMD EPYC).", "PBEsol+U single point (12 atoms, 25 k-points, spin-polarised): 7 s on 4 vCPUs (AMD EPYC).", "PBEsol+U search for the lowest filling of the orbitals (12 atoms, 25 k-points, spin-polarised, light settings): 57 s on 4 vCPUs (AMD EPYC).", "PBEsol+U single point (12 atoms, 25 k-points, spin-polarised): 5 s on 4 vCPUs (AMD EPYC).", "Together these used 4.4 vCPU-hours."]}}